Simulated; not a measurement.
{"title": "As in place of P, by its depth in InP(111)A-2×2", "sort": "surface segregation", "process": "epitaxy on InP from the vapour, or its doping, pretreatment or contamination", "equation": "As (deep) + P (shallow) → As (shallow) + P (deep)", "surface": "InP(111)A-2×2: one In vacancy in each 2×2 unit. It is clean.", "series": [{"series": "surface segregation, as the face changes (dopant: As; its sublattice: anion sites; crystal: InP; cover: none)", "what_changes": "the face", "here": "(111)A-2×2"}, {"series": "surface segregation, as the dopant changes (its sublattice: anion sites; crystal: InP; face: (111)A-2×2; cover: none)", "what_changes": "the dopant", "here": "As"}], "method": {"slab": "The slab has 10 atomic layers, and was built at the bulk's r²SCAN+rVV10 lattice constants. Its lowest two layers are held, as is the underside's ending of H on three dangling bonds in four. The top's reconstruction and cover were chosen, and weren't tested against others. The dopant was relaxed from the lattice's sites. No other form, such as an interstitial, was searched for. For this record DFT relaxed all but the 33 held atoms of the slab's 126 (In₅₇AsP₅₉H₉), in a periodic cell of 14.42 by 14.42 Å at 60° (1.80 nm²) that is 27.5 Å high.", "dft": "Plane-wave PAW DFT in our DFT code, with a cutoff of 510 eV (around which the plane waves fade out), a 2×2 mesh of k-points shifted from Γ by 0.5 and 0.5 of a step, Gaussian smearing of 0.02 eV and a dipole correction. Structures were converged on r²SCAN+rVV10's own forces, to 0.03 eV/Å unless a doubt says otherwise, by our optimiser, in which a learned potential only chooses the next point. Each energy is then a single point with a search for lower electronic states, magnetic ones included. The values in HSE06-D3(BJ), rev-vdW-DF2, RPBE and ωB97M-V are such single points on r²SCAN+rVV10's structures, and not those methods' own minima or saddles. RPBE has no dispersion term, so can put a state that dispersion binds, as it does a large adsorbed molecule, far too high.", "search": "Each slab was relaxed by DFT from the built lattice, with no search for rebuilt forms, so a lower form may exist."}, "known_errors": ["This sort of step missed our check against measurements. Against 6 measured segregation enthalpies on Si(001) and Ge(001), r²SCAN+rVV10 was off by 0.29 eV on average (53% of their mean size), and too low in 4. On the same structures the error was 0.30 eV (53%) in HSE06-D3(BJ), 0.26 eV (47%) in rev-vdW-DF2, 0.28 eV (51%) in RPBE. Of 9 differences over 0.3 eV between those cases, r²SCAN+rVV10 had the right sign in 8, and was off by 0.39 eV (72%) on average. The references are all one laboratory's, from growth that may not have reached equilibrium, and no compound was checked.", "On our structures, mostly of non-metals, VASP's single points repeated 133 of r²SCAN+rVV10's barriers to 0.008 eV on average (1% of their mean size), and 159 reaction energies to 0.012 eV (1%). A finer k-mesh moved such values by under 0.01 eV on average (under 1%), and by 0.17 eV at most.", "Segregation energies can depend more on the k-mesh than that average, where the dopant gives a carrier. A dopant can also give its carrier to the surface's own states, and its energy then needn't have levelled off by the deep reference's layer.", "Energies are electronic ones, extrapolated to no smearing, with no zero-point, thermal or entropy terms and no spin–orbit coupling. They hold for this slab and coverage, and the slab's size wasn't varied for this case."], "values": [{"quantity": "segregation energy to the second atomic layer (a fourfold site)", "definition": "The neutral slab's energy with the As atom there, less that with it in the sixth atomic layer, so it's negative where the shallower site is favoured. There is one As atom to 180 Å² of the face, so neither state is the dilute bulk's. Where a layer has several such sites, the lowest counts.", "eV": {"r²SCAN+rVV10": -0.09, "HSE06-D3(BJ)": -0.08, "rev-vdW-DF2": -0.09, "RPBE": -0.08, "ωB97M-V": -0.1}, "agreement": "The slab's 4 methods with dispersion agree on the sign, and span 0.02 eV. RPBE, without dispersion, has the same sign as r²SCAN+rVV10."}, {"quantity": "segregation energy to the second atomic layer (a threefold site)", "definition": "As for the value before, at this site.", "eV": {"r²SCAN+rVV10": -0.23, "HSE06-D3(BJ)": -0.22, "rev-vdW-DF2": -0.26, "RPBE": -0.26, "ωB97M-V": -0.2}, "agreement": "The slab's 4 methods with dispersion agree on the sign, and span 0.06 eV, or 26% of r²SCAN+rVV10's value. RPBE, without dispersion, has the same sign as r²SCAN+rVV10."}, {"quantity": "segregation energy to the fourth atomic layer", "definition": "As for the value before, at this site.", "eV": {"r²SCAN+rVV10": -0.03, "HSE06-D3(BJ)": -0.03, "rev-vdW-DF2": -0.03, "RPBE": -0.04, "ωB97M-V": -0.04}, "agreement": "The slab's 4 methods with dispersion agree on the sign, and span 0.01 eV."}], "states": {"about": "All of these are r²SCAN+rVV10's, unless a key names another method. An atom's number is its place in the cell, and a bonded neighbour is any atom within about 1.3 times the sum of the covalent radii, which at a saddle can be a mere contact. A slab's gap and edges are those of the whole thin slab at its k-points, surface states and underside included, so they aren't the material's own. Those points omit Γ, so they can overstate even the slab's gap, and serve only to compare states. The dipole is the whole cell's, and is positive where its positive end is on top.", "each": [{"state": "As in the second atomic layer (a fourfold site)", "formula": "In₅₇AsP₅₉H₉", "forms_relaxed_by_dft": 1, "bonded_neighbours_Å": {"As14": "In5 2.66, In4 2.66, In2 2.66, In26 2.69"}, "bader_charges_e": {"As14": -0.87}, "gap_eV": {"r²SCAN+rVV10": 1.49, "HSE06-D3(BJ)": 1.86}, "band_edges_from_the_vacuum_eV": {"r²SCAN+rVV10": {"highest_filled": -4.49, "lowest_empty": -3.0}, "HSE06-D3(BJ)": {"highest_filled": -4.66, "lowest_empty": -2.8}}, "dipole_e_Å": 0.16, "positions_Å": "In2 5.88 1.86 21.22; In4 9.86 4.16 21.22; In5 5.88 6.46 21.22; As14 7.21 4.16 21.17; In26 7.21 4.16 18.48"}, {"state": "As in the second atomic layer (a threefold site)", "formula": "In₅₇AsP₅₉H₉", "forms_relaxed_by_dft": 1, "bonded_neighbours_Å": {"As13": "In4 2.59, In3 2.59, In25 2.69"}, "bader_charges_e": {"As13": -0.58}, "gap_eV": {"r²SCAN+rVV10": 1.48, "HSE06-D3(BJ)": 1.86}, "band_edges_from_the_vacuum_eV": {"r²SCAN+rVV10": {"highest_filled": -4.47, "lowest_empty": -2.99}, "HSE06-D3(BJ)": {"highest_filled": -4.65, "lowest_empty": -2.79}}, "dipole_e_Å": 0.17, "positions_Å": "In3 13.15 2.24 21.23; In4 9.77 4.18 21.23; As13 10.62 1.74 21.19; In25 10.80 2.06 18.52"}, {"state": "As in the fourth atomic layer", "formula": "In₅₇AsP₅₉H₉", "forms_relaxed_by_dft": 2, "bonded_neighbours_Å": {"As39": "In51 2.62, In29 2.64, In27 2.64, In25 2.64"}, "bader_charges_e": {"As39": -0.88}, "gap_eV": {"r²SCAN+rVV10": 1.48, "HSE06-D3(BJ)": 1.86}, "band_edges_from_the_vacuum_eV": {"r²SCAN+rVV10": {"highest_filled": -4.49, "lowest_empty": -3.01}, "HSE06-D3(BJ)": {"highest_filled": -4.67, "lowest_empty": -2.81}}, "dipole_e_Å": 0.16, "positions_Å": "In25 10.77 2.01 18.56; In27 14.50 4.16 18.56; In29 10.77 6.32 18.56; As39 12.01 4.16 17.66; In51 12.01 4.16 15.04"}, {"state": "As in the sixth atomic layer", "formula": "In₅₇AsP₅₉H₉", "forms_relaxed_by_dft": 2, "bonded_neighbours_Å": {"As63": "In52 2.61, In49 2.61, In51 2.62, In75 2.62"}, "bader_charges_e": {"As63": -0.86}, "gap_eV": {"r²SCAN+rVV10": 1.48, "HSE06-D3(BJ)": 1.86}, "band_edges_from_the_vacuum_eV": {"r²SCAN+rVV10": {"highest_filled": -4.48, "lowest_empty": -3.0}, "HSE06-D3(BJ)": {"highest_filled": -4.66, "lowest_empty": -2.8}}, "dipole_e_Å": 0.17, "positions_Å": "In49 8.37 2.05 15.10; In51 12.07 4.16 15.12; In52 8.37 6.28 15.10; As63 9.62 4.16 14.21; In75 9.64 4.16 11.60"}]}, "run_times": ["r²SCAN+rVV10 relaxation in our DFT code, with the learned potential PET-MAD choosing the steps, 6 runs (126 atoms): 227 to 451 s each on 16 vCPUs (AMD EPYC, Intel Xeon).", "r²SCAN+rVV10 single point in our DFT code, with a search for lower electronic states, 6 runs (126 atoms): 235 to 643 s each on 16 vCPUs (AMD EPYC, Intel Xeon).", "rev-vdW-DF2 single point in our DFT code, with a search for lower electronic states, 4 runs (126 atoms): 189 to 698 s each on 16 vCPUs (AMD EPYC, Intel Xeon).", "RPBE single point in our DFT code, with a search for lower electronic states, 4 runs (126 atoms): 106 to 312 s each on 16 vCPUs (AMD EPYC, Intel Xeon).", "HSE06-D3(BJ) single point in our DFT code, with a search for lower electronic states, 4 runs (126 atoms): 677 to 2,267 s each on 32 vCPUs (AMD EPYC, Intel Xeon).", "ωB97M-V single point in our DFT code, with a search for lower electronic states, 4 runs (126 atoms): 3,019 to 5,141 s each on 32 vCPUs (AMD EPYC, Intel Xeon)."]}